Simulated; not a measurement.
{"title": "W dissolved in TiC", "series": ["Guests in TiC, between the sites", "Guests in TiC, on the Ti site", "W in conducting carbides, between the sites", "W in conducting carbides, on a metal's site"], "method": "Plane-wave PAW DFT in our DFT code, in a neutral periodic cell of the ideal crystal, of fixed size, at 0 K, with no zero-point energy or spin–orbit coupling. The learned potentials PET-MAD-S 1.6 and PET-OMat-S 1.0 proposed starting structures, and give none of the values. r²SCAN relaxed them with quicker settings: a 2×2×2 k-mesh, a smearing of 0.2 eV, coarser grids, larger cores for a host's late metals, and plane waves that fade out around 390 eV. r²SCAN's energies are single points at those structures, on a 6×6×6 mesh (interpolated from a coarser one) with that cutoff at 390 eV and a search for lower electronic and magnetic states, and are extrapolated from a smearing of 0.1 eV to none. PBEsol, RPBE and optB86b-vdW gave single points on the coarse mesh, with spin only where r²SCAN has moments and with those structures stretched to each one's own lattice, and take r²SCAN's correction for the mesh.", "definitions": "A solution energy is that of putting one guest atom in the crystal, and is positive where that costs energy. The guest comes from body-centred cubic W. A removed host atom goes to a reservoir at either of two limits. Each is where the host meets that pure element (hexagonal close-packed Ti; diamond) or, if that comes first, where the other element's vacancies cost nothing. Each method has its own limits, which are named as in r²SCAN. These are outer bounds, which ignore antisites, the host's other compounds and any that the guest would form. A relaxation volume is by how much the defect would swell a free crystal, from the cell's pressure. The strain energy is roughly what that swelling would take off the solution energy, and hasn't been taken off. A route's highest saddle includes the making of any vacancy, and so is its activation energy in equilibrium, along its easiest direction. Routes and sites that aren't listed aren't compared, and may be lower.", "known_errors": "These solution energies haven't been checked against measurements. Interstitials' barriers in compounds haven't been checked against measurements. In compounds, activation energies were on average 51% off the measured ones, and 9 of 10 were too high. That misses our mark for the values. In tests, a final mesh 1.6 times as dense moved 9 solution energies by 0.03 eV on average (0.9% of their size, and 0.06 eV at most). Cells of twice the size moved 15 solution energies by 0.05 eV on average (1.4% of their size, and 0.19 eV at most). VASP in our DFT code's place moved 9 solution energies by 0.01 eV on average (0.3% of their size, and 0.03 eV at most).", "doubts": ["Some of these results are doubtful; see the notes after them."], "host": {"name": "TiC", "structure": "rock salt", "space_group": "Fm-3m (225)", "r²SCAN lattice constants, Å": [4.328, 4.328, 4.328], "r²SCAN bulk modulus, GPa": 263, "supercell": "128 sites, at least 12.24 Å from their images", "formation energy, eV per atom": {"r²SCAN": -1.04, "PBEsol": -0.93, "RPBE": -0.88, "optB86b-vdW": -0.97}, "r²SCAN mean Bader charges, e": {"Ti": 1.79, "C": -1.79}, "r²SCAN chemical potentials, in eV from the pure elements'": {"Ti-rich (where C vacancies cost nothing)": {"Ti": -1.29, "C": -0.8}, "C-rich": {"Ti": -2.09, "C": 0.0}}}, "sites": {"on the Ti site": {"solution energy, eV": {"against pure Ti": {"r²SCAN": 1.01, "PBEsol": 0.77, "RPBE": 0.79, "optB86b-vdW": 0.88}, "Ti-rich (where C vacancies cost nothing)": {"r²SCAN": -0.28, "PBEsol": -0.42, "RPBE": -0.47, "optB86b-vdW": -0.19}, "C-rich": {"r²SCAN": -1.08, "PBEsol": -1.09, "RPBE": -0.97, "optB86b-vdW": -1.06}}, "agreement": "r²SCAN, PBEsol, RPBE and optB86b-vdW put its value against pure Ti from 0.77 to 1.01 eV, a spread of 24% of r²SCAN's value.", "in r²SCAN": {"guest's nearest atoms' distances, Å": {"C": [2.15, 2.15, 2.15, 2.15, 2.15, 2.15]}, "guest's Bader charge, e": 1.87, "guest's Bader volume, Å³": 11.0, "guest's moment, μB": 0.0, "relaxation volume, Å³": -0.3, "those distances in the perfect crystal, Å": {"C": [2.16, 2.16, 2.16, 2.16, 2.16, 2.16]}, "guest's distance from the site, Å": 0.0, "largest move of a host atom, Å": 0.01, "strain energy of the fixed cell, eV": 0.0, "atoms around the guest (x y z from it, Å)": "C 0.00 -2.15 0.00; C 0.00 2.15 0.00; C -2.15 0.00 0.00; C 0.00 0.00 2.15; C 2.15 0.00 0.00; C 0.00 0.00 -2.15; Ti -2.17 2.17 0.00; Ti 0.00 -2.17 2.17; Ti 2.17 -2.17 0.00; Ti 0.00 2.17 -2.17; Ti -2.17 0.00 2.17; Ti 2.17 0.00 -2.17; Ti 2.17 2.17 0.00; Ti -2.17 -2.17 0.00; Ti 0.00 -2.17 -2.17; Ti 0.00 2.17 2.17; Ti -2.17 0.00 -2.17; Ti 2.17 0.00 2.17"}}, "added, as an interstitial": {"solution energy, eV": {"r²SCAN": 8.76, "PBEsol": 8.77, "RPBE": 8.41, "optB86b-vdW": 8.67}, "agreement": "r²SCAN, PBEsol, RPBE and optB86b-vdW put it from 8.41 to 8.77 eV, a spread of 4% of r²SCAN's value.", "in r²SCAN": {"form": "The guest is on a site of Ti, 0.07 Å from its centre. An atom of Ti (3.7 Å from the guest) lies off the sites, 1.93 Å from an atom of C.", "guest's nearest atoms' distances, Å": {"C": [2.09, 2.12, 2.13, 2.16, 2.19, 2.2]}, "guest's Bader charge, e": 1.89, "guest's Bader volume, Å³": 11.0, "guest's moment, μB": 0.0, "relaxation volume, Å³": 22.7, "atoms around the guest (x y z from it, Å)": "C -0.02 -2.09 0.03; C -0.01 0.05 -2.12; C 2.12 0.05 0.02; C -0.01 2.16 0.00; C -2.19 0.00 0.01; C 0.00 0.00 2.20; Ti -0.01 -2.12 -2.15; Ti 2.16 -2.12 0.02; Ti 2.16 0.06 -2.15; Ti -2.20 -2.14 0.03; Ti -0.03 -2.13 2.20; Ti -2.21 0.01 -2.19; Ti -0.02 2.23 -2.17; Ti 2.19 0.02 2.21; Ti -2.20 0.03 2.21; Ti 2.18 2.24 0.02; Ti -2.42 1.99 -0.21; Ti 0.21 2.01 2.42", "strain energy of the fixed cell, eV": 0.32}}}, "compared": {"Ti-rich (where C vacancies cost nothing)": {"lowest of these sites": {"r²SCAN": "Ti site", "PBEsol": "Ti site", "RPBE": "Ti site", "optB86b-vdW": "Ti site"}, "each route's highest saddle over the guest on its lowest site, eV": {"as an interstitial": {"r²SCAN": 11.11, "PBEsol": 11.31, "RPBE": 10.73, "optB86b-vdW": 10.9}, "by Ti vacancies": {"r²SCAN": 10.73, "PBEsol": 10.4, "RPBE": 9.53, "optB86b-vdW": 10.59}}, "lowest of these routes": {"r²SCAN": "by Ti vacancies", "PBEsol": "by Ti vacancies", "RPBE": "by Ti vacancies", "optB86b-vdW": "by Ti vacancies"}}, "C-rich": {"lowest of these sites": {"r²SCAN": "Ti site", "PBEsol": "Ti site", "RPBE": "Ti site", "optB86b-vdW": "Ti site"}, "each route's highest saddle over the guest on its lowest site, eV": {"as an interstitial": {"r²SCAN": 11.91, "PBEsol": 11.98, "RPBE": 11.23, "optB86b-vdW": 11.76}, "by Ti vacancies": {"r²SCAN": 9.93, "PBEsol": 9.73, "RPBE": 9.03, "optB86b-vdW": 9.72}}, "lowest of these routes": {"r²SCAN": "by Ti vacancies", "PBEsol": "by Ti vacancies", "RPBE": "by Ti vacancies", "optB86b-vdW": "by Ti vacancies"}}}, "notes_on_the_results": {"doubts": ["The route by Ti vacancies has doubts, which its own record lists."]}, "run_times": ["r²SCAN relaxation of the perfect supercell, in our DFT code (128 atoms): 61 s on 16 vCPUs (AMD EPYC).", "r²SCAN single points at the full cutoff, on the fine mesh with a search for lower electronic states, and on the coarse mesh, in our DFT code, 5 runs (128 to 129 atoms): 324 to 438 s each on 32 vCPUs (AMD EPYC).", "single points in PBEsol, RPBE, optB86b-vdW, in our DFT code, 2 runs (128 atoms): 114 to 131 s each on 8 vCPUs (AMD EPYC).", "relaxations of a reference crystal or molecule in each functional, in our DFT code, 8 runs (1 to 8 atoms): 4 to 12 s each on 8 vCPUs (AMD EPYC).", "a search for single sites' forms with the learned potential PET-OMat-S 1.0, which only proposes structures (128 atoms): 75 s on 4 vCPUs (AMD EPYC).", "r²SCAN relaxations of one site, in our DFT code (128 atoms): 184 s on 8 vCPUs (AMD EPYC).", "a search for forms and paths with the learned potential PET-OMat-S 1.0, which only proposes structures (129 atoms): 1,584 s on 8 vCPUs (AMD EPYC).", "a stretch of the search for the lowest path, which is many r²SCAN relaxations and elastic bands, in our DFT code, 3 runs (129 atoms): 1,411 to 3,570 s each on 16 vCPUs (AMD EPYC).", "r²SCAN single points at the full cutoff, on the fine mesh with a search for lower electronic states, and on the coarse mesh, in our DFT code (129 atoms): 31 s on one H100.", "single points in PBEsol, RPBE, optB86b-vdW, in our DFT code (129 atoms): 21 s on one H100.", "single points in HSE06, in our DFT code (129 atoms): 44 s on one H100."]}